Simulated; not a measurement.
{"formula": "BaSnF4", "space_group": "P4/nmm", "property": "Seebeck coefficient against doping and temperature", "of": {"carriers": "electrons"}, "method": {"name": "Boltzmann equation at a constant relaxation time, on r²SCAN's bands with spin–orbit coupling and without rVV10", "program": "The DFT code and BoltzTraP2 26.3.1", "known_error": "In our only tests with gaps over 1 eV in r²SCAN, on three oxides and TiCoSb, whose gaps reach 2.2 eV, it fell short of all 14 measured coefficients, typically by a third. Our checks add no k-points between the lines that a note describes, so a value can occasionally be off by several times what they show, above all where many bands cross near an edge, as in a supercell."}, "notes": ["Each mass is that of one parabolic band with as many electrons and the same conductivity or Seebeck coefficient.", "While one sign of carrier conducts, the coefficient depends on how the relaxation time changes with energy, and not on its length. The second set of values has scattering in proportion to the density of states, which in doped crystals missed measurements by more, nearly always falling short, and sometimes had the wrong sign.", "The highest power factor is sought among the dopings of 10¹⁷ to 10²¹ per cm³ that give the coefficient the carriers' own sign, and leave the Fermi level within 0.5 eV of the gap.", "Doping only moves the Fermi level in the static crystal's bands, which is crude at 10²¹ per cm³. Phonon drag and polarons are left out, and whether the crystal can be so doped or so heated isn't calculated.", "The remaining notes are on the crystal's structure and ground state.", "The gap of a halide in r²SCAN+rVV10 is typically 25 to 35% too narrow, by our tests."], "caution": "Some of these results are doubtful; see the notes after them.", "values": {"net_doping_per_cm3": [1e+18, 1e+19, 1e+20, 1e+21], "seebeck_coefficient_microvolt_per_K": {"300 K": [-567, -369, -174, -29], "600 K": [-630, -431, -234, -57], "900 K": [-666, -467, -269, -84]}, "seebeck_coefficient_with_scattering_by_density_of_states_microvolt_per_K": {"300 K": [-553, -356, -167, -25], "600 K": [-622, -424, -227, -49], "900 K": [-656, -458, -260, -66]}, "seebeck_coefficient_by_axis_microvolt_per_K": {"a": {"300 K": [-568, -370, -174, -29], "600 K": [-630, -432, -234, -57], "900 K": [-666, -467, -269, -84]}, "c": {"300 K": [null, null, null, null], "600 K": [null, null, null, null], "900 K": [null, null, null, null]}}, "conductivity_over_relaxation_time_1e18_per_ohm_m_s": {"300 K": [0.039, 0.39, 3.9, 37], "600 K": [0.039, 0.39, 3.8, 36], "900 K": [0.038, 0.38, 3.8, 36]}, "conductivity_over_relaxation_time_by_axis_1e18_per_ohm_m_s": {"a": {"300 K": [0.058, 0.58, 5.8, 55], "600 K": [0.058, 0.58, 5.7, 55], "900 K": [0.057, 0.57, 5.7, 53]}, "c": {"300 K": [null, null, null, null], "600 K": [null, null, null, null], "900 K": [null, null, null, null]}}, "fermi_level_above_the_conduction_band_bottom_eV": {"300 K": [-0.11, -0.05, 0.02, 0.25], "600 K": [-0.27, -0.15, -0.01, 0.25], "900 K": [-0.44, -0.25, -0.06, 0.25]}, "conductivity_mass_in_electron_masses": {"300 K": [0.73, 0.73, 0.73, 0.76], "600 K": [0.73, 0.73, 0.73, 0.77], "900 K": [0.74, 0.74, 0.75, 0.79]}, "seebeck_mass_in_electron_masses": {"300 K": [1.8, 1.8, 1.6, 0.95], "600 K": [1.4, 1.4, 1.4, 0.97], "900 K": [1.3, 1.3, 1.2, 0.98]}, "highest_power_factor_over_relaxation_time_1e10_W_per_m_K2_s": {"300 K": 12, "600 K": 24, "900 K": 35}, "doping_at_that_power_factor_per_cm3": {"300 K": 1e+20, "600 K": 2e+20, "900 K": 3e+20}, "seebeck_coefficient_at_that_power_factor_microvolt_per_K": {"300 K": -164, "600 K": -169, "900 K": -168}, "gap_of_these_bands_eV": 3.81}, "structure": {"origin_choice": 2, "cell": {"a": 4.307, "c": 10.822}, "sites": [["Ba", "2c", 0.25, 0.25, 0.1367], ["Sn", "2c", 0.25, 0.25, 0.6199], ["F", "2a", 0.75, 0.25, 0], ["F", "2c", 0.25, 0.25, 0.8116], ["F", "4f", 0.75, 0.25, 0.3186]], "relaxed_in": "r²SCAN+rVV10", "starting_structure": "a calculated one from the Materials Project"}, "ground_state": {"method": "r²SCAN+rVV10", "program": "dft", "energy_above_hull_meV_per_atom": 0, "magnetic_order": "none"}, "notes_on_the_results": {"notes": ["The bands have a gap of 3.81 eV, against a gap of 3.83 eV without spin–orbit coupling.", "Within 0.3 eV of their bottom, the conduction bands have minima at M (one valley, shared by 2 bands). Valleys with a barrier of under 15 meV between them count as one. Where two bands cross, the interpolation can make the crossing look like a valley.", "The sums count the calculated bands' states within 1.2 eV of the band edges, with BoltzTraP2's limit on the Fermi function's argument (fd._FD_XMAX) set to 60. For the second set, our script finds the mean squared velocity at each energy in bins of 0.005 meV, on up to eight randomly shifted k-meshes.", "BoltzTraP2 interpolated the bands from 666 k-points that symmetry leaves distinct, and misses further points near the edges by about 1 meV. The crystal's lattice planes lie up to 10.8 Å apart, so each k-point near a band edge was put on a line of 16 across the zone, at right angles to those planes. As a check, the sums were repeated with lines of half as many, and with a Fourier series that is smoother from one line to the next, each time with other random shifts. That changes the given tables of Seebeck coefficients and conductivities by 4% or less, with a coefficient's size taken as at least 86 μV/K and at most 500. Any that it changes by over 5%, or doesn't give, is null, as is an axis's coefficient wherever its conductivity is. So is any mass or power factor that rests on one, or itself changes by over 10%, or whose best doping isn't settled.", "The values without an axis are for grains of all orientations side by side. It can conduct under 5% as well along c as it does at best, so the coefficient there is of little use."]}, "run_times": {"this_property": ["r²SCAN single point, 2 runs (12 atoms): 11 s (64 k-points) and 20 s (196 k-points) on 4 vCPUs (AMD EPYC).", "r²SCAN single point with band energies, 4 runs (12 atoms, 64 k-points): from 8 s (bands at 4 k-points) to 13 s (bands at 42 k-points) on 4 vCPUs (AMD EPYC), summing to 41 s.", "r²SCAN+SOC single point with band energies, 5 runs (12 atoms, 64 k-points): from 13 s (bands at 30 k-points) to 2.5 min (bands at 236 k-points) on 16 vCPUs, summing to 5.1 min.", "BoltzTraP2, band interpolation and Boltzmann transport, 3 runs (12 atoms, 4 bands): from 8 s (362 irreducible k-points) to 11 s (666 irreducible k-points) on 4 vCPUs (AMD EPYC), summing to 28 s.", "BoltzTraP2, band interpolation and search for valleys (12 atoms, 4 bands, 200 irreducible k-points): 3 s on 4 vCPUs (AMD EPYC).", "Together these used 88 vCPU-minutes."]}}